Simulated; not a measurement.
{"series": "Planar faults in B2 CuBe", "what_changes": "the fault or slip", "about": "These values are gathered from the members' own records, and the series may have further members that aren't given here. A pair of members is compared in the methods that have both. The methods disagree on it if two put it in opposite orders, each by more than any stated margin, and it's otherwise too close to tell if one is within that margin. Signs are counted likewise. A percentage is null where the mean size is within the margin. Agreement between methods doesn't show that they're right.", "quantities": [{"quantity": "the fault's energy, in mJ/m²", "methods_and_checks": ["r²SCAN relaxed a member in the DFT code, with plane waves and PAW, and any other functional is a single point on that structure, scaled to its own volume but for HSE06 and TASK. This method missed its check against measurements. On 15 faults in eight ordered metals the median error was 41% (57 mJ/m²), 13 were too high, seven of them twofold or more, and only 52 of 75 pairs were in the right order."], "members": [{"member": "antiphase boundary on (1 1 0), with a shift of 1/2[1 -1 1]", "r2SCAN": 293.0, "PBEsol": 321.0, "RPBE": 287.0, "LDA": 345.0}, {"member": "antiphase boundary on (1 1 2), with a shift of 1/2[1 1 -1]", "r2SCAN": 339.0, "PBEsol": 369.0, "RPBE": 330.0, "LDA": 396.0}], "agreement": {"margin": 2.0, "all methods": {"on_each_member's_sign": {"agree": 2, "disagree": 0}, "on_each_pair's_order": {"agree": 1, "disagree": 0}}, "PBEsol against r2SCAN": {"on_each_member's_sign": {"agree": 2, "disagree": 0}, "on_each_pair's_order": {"agree": 1, "disagree": 0}, "mean_difference": 29.0, "mean_absolute_difference_as_percent_of_the_mean_size": 9.2, "mean_absolute_difference_in_changes_between_members_as_percent_of_their_mean_size": 4.3}, "RPBE against r2SCAN": {"on_each_member's_sign": {"agree": 2, "disagree": 0}, "on_each_pair's_order": {"agree": 1, "disagree": 0}, "mean_difference": -7.5, "mean_absolute_difference_as_percent_of_the_mean_size": 2.4, "mean_absolute_difference_in_changes_between_members_as_percent_of_their_mean_size": 6.5}, "LDA against r2SCAN": {"on_each_member's_sign": {"agree": 2, "disagree": 0}, "on_each_pair's_order": {"agree": 1, "disagree": 0}, "mean_difference": 54.5, "mean_absolute_difference_as_percent_of_the_mean_size": 17.2, "mean_absolute_difference_in_changes_between_members_as_percent_of_their_mean_size": 10.9}}}]}